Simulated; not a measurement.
{"material": "GaN with Ca on 4.17% of the cation sites and Ge on 4.17% of the cation sites, stress-free", "series": ["GaN with 2 Ca on cation sites and 2 X on cation sites, in a cell of 48 formula units, stress-free: the element X changes", "GaN with 2 X on cation sites and 2 Ge on cation sites, in a cell of 48 formula units, stress-free: the element X changes", "GaN with n Ca on cation sites and n Ge on cation sites, in a cell of 48 formula units, stress-free: the number n changes"], "method": "Plane-wave PAW DFT in our DFT code, with static nuclei, in a neutral periodic cell of 48 formula units, Ga44Ca2Ge2N48. Structures were searched with the learned potential PET-MAD, which also proposed the steps, and relaxed on r²SCAN+rVV10's forces at the k-point (¼, ¼, ¼). Values in r²SCAN, PBEsol and LDA are each relaxed again in that functional, on its own lattice, and HSE06's are single points on the r²SCAN+rVV10 structures. Energies, gaps and charges are taken on four k-points that include Γ, after a search for lower electronic states, which also tries spin in the main method, and in the others if the gap is narrow. A gap is between the last filled and the first empty level there, a defect's included. The smooth cutoff is centred at 570 eV, or 510 eV in HSE06. The cell's size and c/a are free, and it keeps its hexagonal or cubic shape. The cations are in one fixed quasi-random arrangement. Coordinations are Hoppe's effective ones, with their weighted bond lengths. The layered structure is the wurtzite's own cell, relaxed with each column's mean buckling held at zero, so it needn't be a minimum. Rock salt and zinc blende have a quasi-random arrangement of their own. Two cells' levels are lined up by the mean electrostatic potential at their N atoms. There is no vibrational, surface or interface energy.", "known_errors": ["The checks against measurements give mean differences, for r²SCAN+rVV10 unless another method is named. Our marks were set beforehand. A value's is in brackets, and changes between compositions or stresses have to be within 50% of their size, with 80% going the right way.", "The lattice constant a, against AlScN and GaScN films: 0.8% off on 13 values (mark 1%); the changes are 31% off; 9 of 9 go the right way. This met our marks.", "The ratio c/a, against AlScN, AlBN, GaScN and ZnMgO films: 0.9% off on 20 values (mark 1.5%); the changes are 33% off; 12 of 12 go the right way. This met our marks.", "The HSE06 gap, against AlScN, AlBN, AlYN and ZnMgO films: 12% off on 13 values (mark 10%); the changes are 39% off; 7 of 8 go the right way. This missed our marks.", "The dopant's share past which rock salt is lower than wurtzite, against where it first appears in films: 33% off on 4 values (mark 25%). This missed our marks. It's 49% against 35 to 40% in AlScN, 37% against 58% in ZnMgO, and 19% against 30% in AlCrN.", "Other dopants weren't checked, nor the effects of vacancies or strain.", "VASP's r²SCAN+rVV10 differs by 1% on 7 energies (of 339 meV per formula unit on average).", "In undoped crystals, on 33 energies (of 350 meV per formula unit on average), the differences from the RPA are 3% for r²SCAN+rVV10, 5% for r²SCAN, 9% for PBEsol, 6% for LDA and 4% for HSE06.", "A doped cell's stress-free phases are searched twice, the second time harder. So a lower form may remain.", "Another quasi-random arrangement of the dopants changed 36 energies between phases by 5% on average, and 27 meV per formula unit at most."], "energy_over_the_wurtzite_phase_meV_per_formula_unit": {"layered hexagonal (held flat)": {"r²SCAN+rVV10": 463.3, "r²SCAN": 470.3, "PBEsol": 438.3, "LDA": 454.0, "HSE06": 467.2, "methods_agree_on_the_sign": "yes"}, "rock salt": {"r²SCAN+rVV10": 811.4, "r²SCAN": 866.5, "PBEsol": 774.1, "LDA": 789.2, "HSE06": 879.5, "methods_agree_on_the_sign": "yes"}, "zinc blende": {"r²SCAN+rVV10": 28.4, "r²SCAN": 28.7, "PBEsol": 25.3, "LDA": 24.9, "HSE06": 33.5, "methods_agree_on_the_sign": "yes"}}, "lowest_of_these": {"r²SCAN+rVV10": "wurtzite", "r²SCAN": "wurtzite", "PBEsol": "wurtzite", "LDA": "wurtzite", "HSE06": "wurtzite"}, "changes": {"from": "GaN, stress-free", "the layered hexagonal (held flat) phase's energy over the wurtzite phase's, in meV per formula unit": {"r²SCAN+rVV10": -26.9, "r²SCAN": -25.1, "PBEsol": -29.8, "LDA": -33.0, "HSE06": -22.5, "methods_agree_on_the_sign": "yes"}, "the rock salt phase's energy over the wurtzite phase's, in meV per formula unit": {"r²SCAN+rVV10": -79.9, "r²SCAN": -80.6, "PBEsol": -86.4, "LDA": -91.4, "HSE06": -75.6, "methods_agree_on_the_sign": "yes"}, "the zinc blende phase's energy over the wurtzite phase's, in meV per formula unit": {"r²SCAN+rVV10": 14.7, "r²SCAN": 14.7, "PBEsol": 13.7, "LDA": 14.1, "HSE06": 14.6, "methods_agree_on_the_sign": "yes"}, "the wurtzite phase's gap, in eV": {"r²SCAN+rVV10": -0.19, "r²SCAN": -0.19, "PBEsol": -0.18, "LDA": -0.19, "HSE06": -0.16, "methods_agree_on_the_sign": "yes"}, "the wurtzite phase's last filled and first empty levels, in eV": {"HSE06": [0.0, -0.16]}}, "phases": {"wurtzite": {"search": "PET-MAD relaxed 51 starts, of which 51 kept this phase, and r²SCAN+rVV10 refined 2.", "r²SCAN+rVV10": {"a_A": 3.198, "c_A": 5.199, "c_over_a": 1.626, "mean_u": 0.3772, "least_and_most_buckling_of_a_column_A": [0.47, 0.71], "volume_per_cation_site_A3": 23.02, "by_element": {"Ga": {"coordination": 4.0, "bond_A": 1.946, "bader_charge_e": 1.66}, "Ca": {"coordination": 4.0, "bond_A": 2.231, "bader_charge_e": 1.44}, "Ge": {"coordination": 4.0, "bond_A": 1.879, "bader_charge_e": 2.07}, "N": {"coordination": 3.9, "bond_A": 1.946, "bader_charge_e": -1.67}}}, "r²SCAN": {"a_A": 3.205, "c_A": 5.21}, "PBEsol": {"a_A": 3.203, "c_A": 5.21}, "LDA": {"a_A": 3.173, "c_A": 5.164}, "gap_eV": {"r²SCAN+rVV10": 2.18, "r²SCAN": 2.17, "PBEsol": 1.71, "LDA": 1.94, "HSE06": 3.1}}, "layered hexagonal (held flat)": {"r²SCAN+rVV10": {"a_A": 3.332, "c_A": 4.674, "c_over_a": 1.403, "mean_u": 0.5, "least_and_most_buckling_of_a_column_A": [0.0, 0.0], "volume_per_cation_site_A3": 22.47, "by_element": {"Ga": {"coordination": 3.6, "bond_A": 1.947, "bader_charge_e": 1.7}, "Ca": {"coordination": 4.6, "bond_A": 2.238, "bader_charge_e": 1.42}, "Ge": {"coordination": 4.3, "bond_A": 1.939, "bader_charge_e": 2.1}, "N": {"coordination": 3.6, "bond_A": 1.951, "bader_charge_e": -1.7}}}, "r²SCAN": {"a_A": 3.333, "c_A": 4.715}, "PBEsol": {"a_A": 3.338, "c_A": 4.686}, "LDA": {"a_A": 3.309, "c_A": 4.638}, "gap_eV": {"r²SCAN+rVV10": 1.72, "r²SCAN": 1.69, "PBEsol": 1.25, "LDA": 1.51, "HSE06": 2.55}, "last_filled_and_first_empty_levels'_shifts_from_the_wurtzite_phase_eV": {"HSE06": [0.48, -0.07]}}, "rock salt": {"search": "PET-MAD relaxed 51 starts, of which 51 kept this phase, and r²SCAN+rVV10 refined 2.", "r²SCAN+rVV10": {"a_A": 4.239, "volume_per_cation_site_A3": 19.04, "by_element": {"Ga": {"coordination": 5.9, "bond_A": 2.109, "bader_charge_e": 1.75}, "Ge": {"coordination": 6.0, "bond_A": 2.043, "bader_charge_e": 2.11}, "Ca": {"coordination": 6.0, "bond_A": 2.291, "bader_charge_e": 1.43}, "N": {"coordination": 5.8, "bond_A": 2.11, "bader_charge_e": -1.75}}}, "r²SCAN": {"a_A": 4.248}, "PBEsol": {"a_A": 4.248}, "LDA": {"a_A": 4.21}, "gap_eV": {"r²SCAN+rVV10": 0.91, "r²SCAN": 0.88, "PBEsol": 0.33, "LDA": 0.37, "HSE06": 1.66}, "last_filled_and_first_empty_levels'_shifts_from_the_wurtzite_phase_eV": {"HSE06": [0.14, -1.3]}}, "zinc blende": {"search": "PET-MAD relaxed 51 starts, of which 51 kept this phase, and r²SCAN+rVV10 refined 2.", "r²SCAN+rVV10": {"a_A": 4.517, "volume_per_cation_site_A3": 23.04, "by_element": {"Ga": {"coordination": 4.0, "bond_A": 1.947, "bader_charge_e": 1.65}, "Ge": {"coordination": 4.0, "bond_A": 1.881, "bader_charge_e": 2.05}, "Ca": {"coordination": 4.0, "bond_A": 2.216, "bader_charge_e": 1.42}, "N": {"coordination": 3.9, "bond_A": 1.947, "bader_charge_e": -1.66}}}, "r²SCAN": {"a_A": 4.527}, "PBEsol": {"a_A": 4.525}, "LDA": {"a_A": 4.483}, "gap_eV": {"r²SCAN+rVV10": 1.56, "r²SCAN": 1.55, "PBEsol": 1.13, "LDA": 1.35, "HSE06": 2.48}, "last_filled_and_first_empty_levels'_shifts_from_the_wurtzite_phase_eV": {"HSE06": [0.44, -0.19]}}}, "r²SCAN+rVV10_structure_of_the_wurtzite_phase": {"cell_A": [[9.593, 0.0, 0.0], [0.0, 11.077, 0.0], [0.0, 0.0, 10.398]], "fractional_positions": {"Ga": "0.9990 0.0010 0.0008; 0.1661 0.2508 0.9984; 0.9997 0.1671 0.2498; 0.1651 0.4160 0.2487; 0.0000 0.9994 0.4997; 0.1668 0.2538 0.4999; 0.0000 0.1674 0.7492; 0.1636 0.4170 0.7483; 0.0003 0.4995 0.9986; 0.1660 0.7487 0.9996; 0.0010 0.6648 0.2515; 0.1634 0.9153 0.2488; 0.9958 0.5003 0.5030; 0.1603 0.7495 0.5012; 0.9990 0.6656 0.7495; 0.1633 0.9162 0.7561; 0.3332 0.9992 0.9995; 0.5019 0.2502 0.0043; 0.3322 0.1703 0.2466; 0.4981 0.4169 0.2494; 0.4988 0.2489 0.4976; 0.3332 0.1612 0.7543; 0.3337 0.4999 0.0036; 0.5013 0.7476 0.9972; 0.3318 0.6663 0.2496; 0.5041 0.9166 0.2486; 0.5040 0.7491 0.5003; 0.3296 0.6707 0.7474; 0.5002 0.9154 0.7546; 0.6680 0.0001 0.9997; 0.8328 0.2492 0.9984; 0.6680 0.1660 0.2506; 0.8363 0.4151 0.2503; 0.6685 0.9979 0.5007; 0.8330 0.2478 0.5010; 0.6658 0.1611 0.7478; 0.8345 0.4170 0.7497; 0.6680 0.5005 0.0021; 0.8335 0.7504 0.9980; 0.8331 0.9195 0.2522; 0.6732 0.5014 0.4993; 0.8358 0.7533 0.4999; 0.6716 0.6687 0.7485; 0.8359 0.9174 0.7500", "Ca": "0.3349 0.0040 0.4998; 0.4995 0.4147 0.7473", "Ge": "0.3279 0.5037 0.4977; 0.6680 0.6675 0.2508", "N": "0.9979 0.0008 0.1876; 0.1636 0.2515 0.1854; 0.0011 0.1680 0.4385; 0.1665 0.4239 0.4379; 0.0006 0.0018 0.6888; 0.1678 0.2502 0.6888; 0.9999 0.1669 0.9374; 0.1680 0.4180 0.9369; 0.9997 0.5001 0.1873; 0.1664 0.7476 0.1873; 0.9963 0.6631 0.4384; 0.1471 0.9051 0.4303; 0.9994 0.4991 0.6896; 0.1625 0.7521 0.6892; 0.9990 0.6660 0.9387; 0.1636 0.9151 0.9448; 0.3340 0.9988 0.1912; 0.5035 0.2506 0.1918; 0.3305 0.1928 0.4260; 0.4959 0.4252 0.4435; 0.3307 0.9941 0.7149; 0.4985 0.2248 0.6786; 0.3341 0.1682 0.9438; 0.5014 0.4178 0.9628; 0.3311 0.5007 0.1926; 0.5056 0.7442 0.1885; 0.3328 0.6646 0.4386; 0.5214 0.9041 0.4295; 0.3109 0.5122 0.6727; 0.5012 0.7482 0.6880; 0.3334 0.6658 0.9371; 0.5023 0.9141 0.9441; 0.6688 0.0006 0.1866; 0.8329 0.2507 0.1871; 0.6672 0.1660 0.4375; 0.8346 0.4133 0.4365; 0.6686 0.9945 0.6893; 0.8321 0.2496 0.6889; 0.6665 0.1660 0.9374; 0.8330 0.4165 0.9395; 0.6691 0.5065 0.1949; 0.8286 0.7481 0.1903; 0.6706 0.6658 0.4311; 0.8342 0.9181 0.4385; 0.6883 0.5116 0.6796; 0.8365 0.7531 0.6872; 0.6684 0.6662 0.9380; 0.8341 0.9162 0.9388"}}, "run_times": ["one phase's search with PET-MAD, and its r²SCAN+rVV10 relaxations in our DFT code, 6 runs (96 atoms): 117 to 213 s each on 8 vCPUs (AMD EPYC, AMD EPYC 9755, Intel Xeon).", "one route's r²SCAN+rVV10 relaxations and elastic bands in our DFT code, with starts and steps from PET-MAD (96 atoms): 761 s on 8 vCPUs (AMD EPYC 9755).", "r²SCAN+rVV10 single points in our DFT code, with a search for lower electronic states and Bader charges (96 atoms): 787 s on 8 vCPUs (AMD EPYC 9755).", "the phases, bands and saddle relaxed again in r²SCAN, in our DFT code, with steps from PET-MAD (96 atoms): 723 s on 8 vCPUs (AMD EPYC 9755).", "r²SCAN single points in our DFT code, with a search for lower electronic states (96 atoms): 142 s on 8 vCPUs (AMD EPYC 9755).", "the phases, bands and saddle relaxed again in PBEsol, in our DFT code, with steps from PET-MAD (96 atoms): 546 s on 8 vCPUs (AMD EPYC 9755).", "PBEsol single points in our DFT code, with a search for lower electronic states (96 atoms): 228 s on 8 vCPUs (AMD EPYC 9755).", "the phases, bands and saddle relaxed again in LDA, in our DFT code, with steps from PET-MAD (96 atoms): 509 s on 8 vCPUs (AMD EPYC 9755).", "LDA single points in our DFT code, with a search for lower electronic states (96 atoms): 203 s on 8 vCPUs (AMD EPYC 9755).", "HSE06 single points in our DFT code, with a search for lower electronic states (96 atoms): 58 s on one H100."]}